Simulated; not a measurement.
{"formula": "Sc2TaPt9", "space_group": "P4/mmm", "property": "optical response and colour of a metal", "method": {"name": "r²SCAN", "program": "dft", "known_error": "In our tests on 21 metals, its reflectance near 633 nm missed the measured one by 4 percentage points in the median, but by 19 to 28 in copper, TiN and AuAl₂, and in an earlier test by 38 in VN."}, "notes": ["The spectrum is that of independent particles, without local fields or spin–orbit coupling. The free electrons' damping isn't calculated, but taken as 0.1 eV. The transitions between bands are smeared by 0.1 eV, and their lifetimes, which would smooth peaks and dips, are left out.", "A reflectance is a flat surface's at normal incidence, and the colour is that of its mirror reflection in daylight. They and ε are means over polarisations. The film is free-standing and has that mean ε, and the sunlight is AM1.5G. The sphere is far smaller than the wavelength, and a value for a range is a mean over photon energy.", "The lowest plasmon is taken as the first energy at which ε₁ rises through zero with an ε₂ under 2, or under 5 if that zero is sharp. The strongest peak of energy loss can lie far higher. Over 8 eV ε₁ often grazes zero, so the plasmon can be many eV wide, and another zero could have counted. Its energy hasn't been tested against measurement."], "structure": {"cell": {"a": 3.978, "c": 11.92}, "sites": [["Sc", "2g", 0, 0, 0.3372], ["Ta", "1a", 0, 0, 0], ["Pt", "1c", 0.5, 0.5, 0], ["Pt", "2e", 0, 0.5, 0.5], ["Pt", "2h", 0.5, 0.5, 0.3309], ["Pt", "4i", 0, 0.5, 0.1613]], "relaxed_in": "r²SCAN", "starting_structure": "a calculated one from the Alexandria database"}, "values": {"unscreened_plasma_energy_of_free_electrons_eV": 3.1, "least_unscreened_plasma_energy_over_polarisations_eV": 2.95, "polarisation_of_plasmon_and_onset": "none, as they are those of the mean ε", "lowest_plasmon_eV": 12.42, "interband_onset_eV": null, "reflectance_percent": {"450 nm": 61, "550 nm": 60, "633 nm": 55, "650 nm": 55}, "permittivity_at_633_nm": {"ε1": 21, "ε2": 29}, "interband_ε2": {"0.5 eV": 19, "0.75 eV": 20, "1 eV": 21, "1.25 eV": 28, "1.5 eV": 27, "2 eV": 30, "3 eV": 27, "5 eV": 8.4}, "colour_CIELAB": {"L*": 81, "a*": -3, "b*": -1, "C*": 3}, "sunlight_absorbed_by_an_opaque_piece_percent": 44, "daylight_through_a_10_nm_film_percent": 11, "width_of_hyperbolic_range_eV": 0.0, "absorption_of_a_small_sphere_in_water_um2_per_um3": {"400 to 700 nm": 7.1, "700 to 1350 nm": 2.6}, "mean_interband_ε2_from_800_to_2500_nm": 23}, "ground_state": {"method": "r²SCAN", "program": "dft", "energy_above_hull_meV_per_atom": 0, "magnetic_order": "none"}, "notes_on_the_results": {"notes": ["The free electrons' plasma energy is 3.10 eV (3.2 across c and 3.0 along c). The mean ε₁ first rises through zero at 0.51 eV, but with an ε₂ of 25 that is too damped to count as a plasmon. The lowest zero that is sharp, or has little loss, is the plasmon at 12.42 eV.", "Up to 8 eV, the mean ε₂ of the transitions between bands has a local peak of 40 at 2.3 eV. It is already over 1 at 0.3 eV, the lowest energy that is looked at, so no onset is given. A clear window, in which it stays under 1 just above the plasmon, is looked for only where the plasmon lies under 5 eV.", "The absorption of a small sphere of it in water has no strong, clear peak between 0.5 and 5 eV, but rises to 55 μm² per μm³ by 5 eV. The sphere's plasmon needs ε₁ near −3.5 and a small ε₂.", "From 2.73 eV to 3.13 eV, ε₁ is negative for one polarisation and positive for another. But to count as hyperbolic it has to be larger in size than ε₂ in both, and no such range is 0.05 eV wide. Within that stretch it comes nearest at 3.05 eV, where ε is −2.8 + 26i across c and 3.5 + 30i along c."]}, "run_times": {"this_property": ["r²SCAN single point with independent-particle optics (12 atoms, 324 k-points, 162-point k-mesh for the optics, 216 bands, k·p interpolation between the k-points): 2.6 min on 4 vCPUs (AMD EPYC)."]}}